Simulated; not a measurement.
{"material": "WSi₂ on InGaAs₂(110)", "family": "semiconductors under one contact", "design": {"semiconductor": "InGaAs2", "face": "(110)", "contact": "WSi2"}, "name": "WSi₂ on InGaAs₂(110)", "semiconductor": "InGaAs2", "semiconductor_face": "(110)", "contact": "WSi2", "contact_structure": "MoSi₂ type", "contact_space_group": "I4/mmm", "spin": "none, so any magnetic order is left out", "terminating_element": null, "segregated_element": null, "method": "Periodic cells of alternating semiconductor and contact, each with two interfaces and its own orientation of the contact, which takes the strain. The learned potential PET-MAD chose each cell's endings and arrangement. Our DFT code then relaxed all but the semiconductor's middle in r²SCAN (PAW, 480 eV). A barrier joins r²SCAN's Fermi level to the bulk's HSE06 band edges through the electrostatic potential in that middle, with spin–orbit coupling in the valence edge. It and the interface energy are means of the cell's two interfaces. The interface energy is against the bulk semiconductor and the strained contact, whose strain energy is the learned potential's, at the chemical potentials given, which are in the middle of any range that is left free, and against the pure element for any added atoms. That with no reservoir has each cell at the potentials that favour it least, of those that the two crystals allow with the difference between the two mixed elements held as given. A relaxation has settled once its forces are under 0.12 eV/Å and the next step promises under 0.03 eV, or once they are under 0.35 eV/Å and two steps have gained under 0.03 eV.", "check_against_measurements": {"summary": "The calculated electron barriers were compared with 84 published values, for cleanly laid metals and a few silicides on 16 semiconductors, and their difference between two semiconductors under one contact was 0.42 eV off (root mean square), or 0.38 eV without two partly finished cases. Diamond, SiC, GaN and ZnO were then set aside, as their barriers had been 0.6 to 1.2 eV off in separate checks of changing the contact, and on the other eleven it was 0.30 eV off, against 0.58 eV for predicting none, with barriers that were 0.16 eV too low on average, and nearly 0.4 eV on ZnS, ZnTe and CdTe. The difference between two contacts on one III–V crystal was worse than predicting none, and so was that between two nitrides or other such compounds on Si or Ge. On Ge, counting a later comparison, six of the seven contacts that were calculated under 0.35 eV measure 0.49 to 0.60. The ordered alloys, InAs, GaSb, AlSb, AlP, BP, BAs, BeTe, CdSe, the polar faces of CdS, compound contacts on any of these but Si and Ge, hole barriers, interface energies and the effect of changing the face are unchecked.", "properties": {"electron barrier": {"bar": "missed, with an error in a change of 0.42 eV, against a bar of 0.40 and 1.50 for predicting no change, once two partly finished cases are counted", "least_change_taken_as_resolved": "0.45 eV"}}, "failed": {"a barrier's change between two contacts on one III–V crystal": "an error in a change of 0.22 eV, against a bar of 0.40 and 0.17 for predicting no change", "a barrier's change between two nitrides or other such compounds on Si or Ge": "an error in a change of 0.36 eV, against a bar of 0.40 and 0.26 for predicting no change"}}, "notes": ["arsenic's chemical potential is against its layers as r²SCAN relaxed them, which lie much further apart than in grey arsenic", "every interface is clean and at 0 K; the search lets the outer 3 to 4 Å of each crystal mix, which for a reactive metal can take up most or all of the contact, as that may be only 11 Å thick", "the search is short and can miss the lowest arrangement, and the barriers have no image lowering or band bending", "the k-mesh is shifted to leave out the zone's centre, so states at a band's very edge aren't sampled; a negative barrier means that the Fermi level lies in the band, and its size is rough", "VASP supplied the band edges' small steps from the k-mesh to the true extrema, and the spin–orbit shift", "the two mixed elements' chemical potentials differ as the energies of formation of InAs and GaAs do, or as nearly as the contact allows", "InGaAs₂ is an ordered crystal, which stands for the alloy with equal parts"], "caution": "Some of these results are doubtful; see the notes after them.", "electron_barrier_eV": -0.16, "hole_barrier_eV": 0.68, "hse06_band_gap_eV": 0.52, "interface_energy_J_per_m2": 1.9, "interface_energy_with_no_reservoir_J_per_m2": 1.96, "values_are": "means over the cells", "cells_without_a_result": 0, "barrier_standard_error_eV": 0.12, "barrier_standard_error_is": "from the difference between a cell's two interfaces", "chemical_potentials_against_the_elements_eV": {"In": -0.36, "Ga": -0.49, "As": -0.36, "W": -0.47, "Si": -0.23}, "cells": [{"contact_face": "(101)", "contact_strains_percent": [5.3, -1.6], "area_angstrom2": 98.4, "formula": "As53Ga28In24Si69W35", "electron_barrier_eV": -0.26, "hole_barrier_eV": 0.78, "interface_energy_J_per_m2": 1.66, "k_mesh": [4, 2, 1], "largest_force_eV_per_angstrom": 0.074, "relaxation_settled": true, "thickest_mixed_layer_angstrom": 0.0, "contact_atoms": 104, "contact_atoms_over_3.6_angstrom_from_the_semiconductors": 74, "structure_from_the_learned_potential": {"lattice_angstrom": [[-8.308, 0.0, 0.0], [-4.154, -11.84, 0.0], [-3.751, -4.24, 41.73]], "species": ["Si", "Si", "Si", "Si", "Si", "Si", "Si", "Si", "Si", "Si", "Si", "Si", "Si", "Si", "W", "W", "W", "W", "W", "W", "W", "Si", "Si", "Si", "Si", "Si", "Si", "As", "Ga", "Ga", "As", "Ga", "As", "As", "Ga", "As", "In", "As", "In", "As", "As", "In", "In", "Ga", "Ga", "Ga", "Ga", "As", "As", "As", "As", "As", "In", "As", "In", "As", "In", "As", "In", "Ga", "As", "Ga", "As", "Ga", "As", "Ga", "As", "As", "In", "As", "In", "As", "In", "As", "In", "Ga", "As", "Ga", "As", "Ga", "As", "Ga", "As", "As", "In", "As", "In", "As", "In", "As", "In", "Ga", "As", "Ga", "As", "Ga", "As", "Ga", "As", "As", "As", "As", "As", "In", "In", "In", "In", "Ga", "Ga", "Ga", "Ga", "As", "As", "As", "As", "As", "As", "In", "As", "As", "In", "In", "In", "Ga", "As", "Ga", "As", "As", "As", "Ga", "Ga", "As", "Si", "Si", "Si", "Si", "Si", "Si", "Si", "W", "W", "W", "W", "W", "W", "W", "Si", "Si", "Si", "Si", "Si", "Si", "Si", "Si", "Si", "Si", "Si", "Si", "Si", "Si", "W", "W", "W", "W", "W", "W", "W", "Si", "Si", "Si", "Si", "Si", "Si", "Si", "Si", "Si", "Si", "Si", "Si", "Si", "Si", "W", "W", "W", "W", "W", "W", "W", "Si", "Si", "Si", "Si", "Si", "Si", "Si", "Si", "Si", "Si", "Si", "Si", "Si", "Si", "W", "W", "W", "W", "W", "W", "W"], "cartesian_positions_angstrom": [[-2.59, -2.737, -15.757], [-6.721, -7.804, -15.761], [-10.911, -9.488, -15.763], [-2.589, -6.114, -15.758], [-6.742, -11.187, -15.761], [-6.726, -1.038, -15.742], [-6.743, -4.431, -15.708], [-0.792, -1.056, -14.85], [-9.081, -7.813, -14.855], [-9.094, -11.157, -14.788], [-4.965, -6.06, -14.776], [-4.933, -2.821, -14.756], [-4.947, -9.506, -14.76], [-9.102, -4.403, -14.752], [-7.35, -9.486, -13.9], [-3.109, -4.439, -13.879], [-3.168, -1.046, -13.868], [-3.207, -7.784, -13.878], [-7.36, -6.136, -13.844], [-11.492, -11.193, -13.847], [-7.343, -2.693, -13.811], [-5.583, -1.085, -13.112], [-9.77, -6.238, -13.07], [-5.671, -7.816, -13.026], [-5.597, -11.245, -12.969], [-9.781, -9.412, -12.981], [-1.479, -2.693, -12.904], [-6.343, -4.36, -11.994], [-4.248, -5.97, -11.814], [-8.033, -1.026, -11.76], [-6.767, -10.07, -11.379], [-3.934, -0.3, -11.316], [-2.066, -4.421, -11.313], [-10.385, -10.92, -11.262], [-8.215, -5.81, -11.204], [-4.14, -7.072, -9.468], [-10.49, -8.822, -9.484], [-8.302, -1.424, -9.337], [-6.305, -3.129, -9.462], [-8.344, -7.264, -9.281], [-4.228, -1.496, -9.224], [-6.151, -8.689, -9.254], [-2.1, -2.908, -9.123], [-4.148, -5.942, -7.263], [-4.176, 0.02, -7.253], [-8.266, 0.04, -7.265], [-8.305, -5.929, -7.218], [-10.379, -10.409, -7.341], [-6.216, -10.47, -7.315], [-6.231, -4.594, -7.294], [-2.067, -4.616, -7.197], [-8.308, -7.283, -5.193], [-10.385, -8.88, -5.193], [-4.154, -7.283, -5.193], [-6.231, -8.88, -5.193], [-4.154, -1.363, -5.193], [-6.231, -2.96, -5.193], [-8.308, -1.363, -5.193], [-2.077, -2.96, -5.193], [-8.308, -5.92, -3.116], [-10.385, -10.478, -3.116], [-4.154, -5.92, -3.116], [-6.231, -10.478, -3.116], [-4.154, 0.0, -3.116], [-6.231, -4.557, -3.116], [-8.308, 0.0, -3.116], [-2.077, -4.557, -3.116], [-8.308, -7.283, -1.038], [-10.385, -8.88, -1.038], [-4.154, -7.283, -1.038], [-6.231, -8.88, -1.038], [-4.154, -1.363, -1.038], [-6.231, -2.96, -1.038], [-8.308, -1.363, -1.038], [-2.077, -2.96, -1.038], [-8.308, -5.92, 1.038], [-10.385, -10.478, 1.038], [-4.154, -5.92, 1.038], [-6.231, -10.478, 1.038], [-4.154, 0.0, 1.038], [-6.231, -4.557, 1.038], [-8.308, 0.0, 1.038], [-2.077, -4.557, 1.038], [-8.308, -7.283, 3.116], [-10.385, -8.88, 3.116], [-4.154, -7.283, 3.116], [-6.231, -8.88, 3.116], [-4.154, -1.363, 3.116], [-6.231, -2.96, 3.116], [-8.308, -1.363, 3.116], [-2.077, -2.96, 3.116], [-8.308, -5.92, 5.193], [-10.385, -10.478, 5.193], [-4.154, -5.92, 5.193], [-6.231, -10.478, 5.193], [-4.154, 0.0, 5.193], [-6.231, -4.557, 5.193], [-8.308, 0.0, 5.193], [-2.077, -4.557, 5.193], [-4.15, -7.337, 7.224], [-8.318, -1.358, 7.253], [-8.314, -7.323, 7.26], [-4.155, -1.347, 7.302], [-6.237, -2.921, 7.228], [-6.241, -8.892, 7.254], [-2.085, -2.968, 7.294], [-10.378, -8.956, 7.333], [-4.245, -5.903, 9.197], [-8.241, -5.895, 9.259], [-8.322, -0.02, 9.317], [-4.121, -0.007, 9.398], [-2.083, -4.686, 9.306], [-6.244, -4.468, 9.329], [-6.216, -10.505, 9.349], [-10.39, -10.478, 9.539], [-4.391, -7.125, 11.307], [-8.493, -1.486, 11.299], [-10.477, -8.455, 11.304], [-8.176, -7.261, 11.356], [-3.986, -1.575, 11.39], [-6.263, -2.795, 11.376], [-6.237, -8.982, 11.44], [-2.043, -3.347, 11.533], [-4.547, -5.767, 13.416], [-2.106, -5.291, 13.438], [-0.372, -0.418, 13.489], [-10.471, -11.51, 13.592], [-6.568, -4.114, 13.615], [-6.508, -10.563, 13.627], [-7.645, -6.522, 13.671], [-3.297, -1.148, 13.717], [-10.749, -9.107, 13.848], [-0.891, -1.979, 15.273], [-9.033, -8.709, 15.323], [-5.065, -7.077, 15.324], [-4.964, -3.589, 15.339], [-9.169, -5.22, 15.422], [-4.998, -10.311, 15.443], [-5.006, -0.144, 15.478], [-3.316, -5.291, 16.187], [-7.48, -0.202, 16.195], [-3.338, -1.884, 16.201], [-7.468, -3.599, 16.199], [-7.489, -6.981, 16.225], [-3.334, -8.68, 16.25], [-7.442, -10.36, 16.269], [-9.871, -7.004, 17.106], [-5.699, -5.308, 17.105], [-1.543, -0.253, 17.125], [-5.724, -1.914, 17.126], [-1.571, -3.572, 17.149], [-5.71, -8.649, 17.187], [-9.857, -10.322, 17.185], [-3.923, -3.611, 18.096], [-8.069, -1.904, 18.096], [-3.912, -6.957, 18.11], [-8.069, -5.283, 18.11], [-3.917, -10.373, 18.127], [-8.066, -8.662, 18.134], [-3.912, -0.211, 18.129], [-6.306, -10.366, 19.136], [-6.309, -0.214, 19.118], [-2.151, -1.907, 19.111], [-6.308, -3.599, 19.109], [-2.155, -5.284, 19.115], [-6.302, -6.97, 19.128], [-10.461, -8.665, 19.131], [-8.694, -10.358, 20.099], [-0.386, -0.215, 20.089], [-4.542, -1.907, 20.083], [-8.693, -3.596, 20.085], [-4.539, -5.282, 20.088], [-8.696, -6.971, 20.09], [-4.54, -8.666, 20.094], [-11.049, -10.358, 21.062], [-2.74, -0.211, 21.06], [-6.894, -1.906, 21.053], [-2.739, -3.595, 21.057], [-6.893, -5.283, 21.061], [-2.74, -6.972, 21.062], [-6.893, -8.666, 21.062], [-5.128, -10.359, 22.043], [-5.131, -0.213, 22.036], [-0.978, -1.904, 22.034], [-5.13, -3.594, 22.037], [-9.284, -5.284, 22.042], [-5.128, -6.975, 22.047], [-9.283, -8.664, 22.047], [-7.517, -10.357, 23.027], [-7.514, -0.208, 23.023], [-3.363, -1.898, 23.024], [-7.516, -3.596, 23.026], [-3.359, -5.285, 23.028], [-7.516, -6.976, 23.032], [-3.359, -8.666, 23.032], [-9.87, -10.35, 24.003], [-1.564, -0.203, 23.99], [-5.715, -1.898, 23.994], [-1.563, -3.591, 24.0], [-5.717, -5.285, 23.998], [-9.866, -6.978, 24.014], [-5.711, -8.667, 24.003], [-3.947, -10.36, 24.958], [-3.954, -0.2, 24.95], [-8.118, -1.901, 24.945], [-3.956, -3.591, 24.957], [-8.109, -5.288, 24.964], [-3.943, -6.979, 24.972], [-8.106, -8.668, 24.968]]}, "structure_relaxed_in_r2scan": {"lattice_angstrom": [[-8.308, 0.0, 0.0], [-4.154, -11.84, 0.0], [-3.81, -4.24, 41.777]], "species": ["Si", "Si", "Si", "Si", "Si", "Si", "Si", "Si", "Si", "Si", "Si", "Si", "Si", "Si", "W", "W", "W", "W", "W", "W", "W", "Si", "Si", "Si", "Si", "Si", "Si", "As", "Ga", "Ga", "As", "Ga", "As", "As", "Ga", "As", "In", "As", "In", "As", "As", "In", "In", "Ga", "Ga", "Ga", "Ga", "As", "As", "As", "As", "As", "In", "As", "In", "As", "In", "As", "In", "Ga", "As", "Ga", "As", "Ga", "As", "Ga", "As", "As", "In", "As", "In", "As", "In", "As", "In", "Ga", "As", "Ga", "As", "Ga", "As", "Ga", "As", "As", "In", "As", "In", "As", "In", "As", "In", "Ga", "As", "Ga", "As", "Ga", "As", "Ga", "As", "As", "As", "As", "As", "In", "In", "In", "In", "Ga", "Ga", "Ga", "Ga", "As", "As", "As", "As", "As", "As", "In", "As", "As", "In", "In", "In", "Ga", "As", "Ga", "As", "As", "As", "Ga", "Ga", "As", "Si", "Si", "Si", "Si", "Si", "Si", "Si", "W", "W", "W", "W", "W", "W", "W", "Si", "Si", "Si", "Si", "Si", "Si", "Si", "Si", "Si", "Si", "Si", "Si", "Si", "Si", "W", "W", "W", "W", "W", "W", "W", "Si", "Si", "Si", "Si", "Si", "Si", "Si", "Si", "Si", "Si", "Si", "Si", "Si", "Si", "W", "W", "W", "W", "W", "W", "W", "Si", "Si", "Si", "Si", "Si", "Si", "Si", "Si", "Si", "Si", "Si", "Si", "Si", "Si", "W", "W", "W", "W", "W", "W", "W"], "cartesian_positions_angstrom": [[-2.56, -2.749, -15.759], [-6.692, -7.812, -15.764], [-10.877, -9.509, -15.786], [-2.549, -6.115, -15.77], [-6.713, -11.19, -15.769], [-6.694, -1.045, -15.75], [-6.703, -4.428, -15.712], [-0.763, -1.071, -14.865], [-9.045, -7.812, -14.864], [-9.078, -11.185, -14.805], [-4.94, -6.039, -14.796], [-4.904, -2.894, -14.708], [-4.925, -9.536, -14.77], [-9.073, -4.419, -14.781], [-7.323, -9.513, -13.906], [-3.073, -4.478, -13.886], [-3.152, -1.041, -13.873], [-3.199, -7.802, -13.885], [-7.34, -6.126, -13.82], [-11.476, -11.202, -13.842], [-7.322, -2.694, -13.796], [-5.543, -1.101, -13.126], [-9.75, -6.283, -13.063], [-5.633, -7.826, -13.076], [-5.593, -11.269, -12.971], [-9.769, -9.413, -13.015], [-1.466, -2.716, -12.93], [-6.422, -4.345, -11.927], [-4.308, -5.878, -11.952], [-8.0, -1.028, -11.776], [-6.729, -10.082, -11.369], [-3.976, -0.25, -11.296], [-2.086, -4.382, -11.317], [-10.394, -10.882, -11.284], [-8.277, -5.79, -11.17], [-4.143, -7.019, -9.523], [-10.525, -8.824, -9.499], [-8.324, -1.406, -9.349], [-6.348, -3.142, -9.413], [-8.364, -7.288, -9.269], [-4.271, -1.488, -9.219], [-6.135, -8.666, -9.27], [-2.133, -2.897, -9.138], [-4.149, -5.952, -7.286], [-4.196, 0.023, -7.264], [-8.279, 0.038, -7.268], [-8.334, -5.935, -7.229], [-10.4, -10.4, -7.339], [-6.226, -10.458, -7.324], [-6.245, -4.614, -7.266], [-2.083, -4.598, -7.199], [-8.308, -7.283, -5.193], [-10.385, -8.88, -5.193], [-4.154, -7.283, -5.193], [-6.231, -8.88, -5.193], [-4.154, -1.363, -5.193], [-6.231, -2.96, -5.193], [-8.308, -1.363, -5.193], [-2.077, -2.96, -5.193], [-8.308, -5.92, -3.116], [-10.385, -10.478, -3.116], [-4.154, -5.92, -3.116], [-6.231, -10.478, -3.116], [-4.154, 0.0, -3.116], [-6.231, -4.557, -3.116], [-8.308, 0.0, -3.116], [-2.077, -4.557, -3.116], [-8.308, -7.283, -1.038], [-10.385, -8.88, -1.038], [-4.154, -7.283, -1.038], [-6.231, -8.88, -1.038], [-4.154, -1.363, -1.038], [-6.231, -2.96, -1.038], [-8.308, -1.363, -1.038], [-2.077, -2.96, -1.038], [-8.308, -5.92, 1.038], [-10.385, -10.478, 1.038], [-4.154, -5.92, 1.038], [-6.231, -10.478, 1.038], [-4.154, 0.0, 1.038], [-6.231, -4.557, 1.038], [-8.308, 0.0, 1.038], [-2.077, -4.557, 1.038], [-8.308, -7.283, 3.116], [-10.385, -8.88, 3.116], [-4.154, -7.283, 3.116], [-6.231, -8.88, 3.116], [-4.154, -1.363, 3.116], [-6.231, -2.96, 3.116], [-8.308, -1.363, 3.116], [-2.077, -2.96, 3.116], [-8.308, -5.92, 5.193], [-10.385, -10.478, 5.193], [-4.154, -5.92, 5.193], [-6.231, -10.478, 5.193], [-4.154, 0.0, 5.193], [-6.231, -4.557, 5.193], [-8.308, 0.0, 5.193], [-2.077, -4.557, 5.193], [-4.13, -7.34, 7.192], [-8.301, -1.354, 7.226], [-8.297, -7.306, 7.252], [-4.135, -1.343, 7.29], [-6.218, -2.916, 7.233], [-6.23, -8.881, 7.256], [-2.065, -2.968, 7.306], [-10.35, -8.952, 7.346], [-4.222, -5.895, 9.157], [-8.2, -5.894, 9.276], [-8.294, -0.012, 9.288], [-4.081, -0.021, 9.41], [-2.053, -4.683, 9.3], [-6.21, -4.449, 9.33], [-6.191, -10.5, 9.319], [-10.35, -10.475, 9.532], [-4.322, -7.161, 11.216], [-8.458, -1.474, 11.233], [-10.386, -8.464, 11.32], [-8.106, -7.233, 11.378], [-3.935, -1.536, 11.413], [-6.21, -2.764, 11.389], [-6.189, -8.996, 11.428], [-2.014, -3.337, 11.53], [-4.505, -5.895, 13.367], [-2.114, -5.254, 13.431], [-0.352, -0.494, 13.484], [-10.451, -11.544, 13.571], [-6.488, -4.124, 13.599], [-6.467, -10.555, 13.624], [-7.541, -6.494, 13.711], [-3.222, -1.125, 13.765], [-10.744, -9.128, 13.841], [-0.884, -1.982, 15.248], [-9.074, -8.721, 15.355], [-5.046, -7.074, 15.307], [-4.973, -3.602, 15.363], [-9.195, -5.223, 15.436], [-4.993, -10.322, 15.447], [-5.031, -0.15, 15.482], [-3.313, -5.281, 16.253], [-7.479, -0.194, 16.266], [-3.356, -1.877, 16.227], [-7.474, -3.606, 16.229], [-7.506, -6.976, 16.241], [-3.337, -8.69, 16.283], [-7.448, -10.37, 16.291], [-9.883, -7.006, 17.132], [-5.711, -5.313, 17.119], [-1.55, -0.249, 17.151], [-5.739, -1.912, 17.144], [-1.584, -3.575, 17.178], [-5.728, -8.658, 17.204], [-9.873, -10.335, 17.199], [-3.946, -3.612, 18.133], [-8.094, -1.903, 18.115], [-3.939, -6.964, 18.132], [-8.091, -5.284, 18.131], [-3.94, -10.376, 18.168], [-8.091, -8.67, 18.152], [-3.936, -0.216, 18.151], [-6.329, -10.363, 19.166], [-6.333, -0.22, 19.157], [-2.178, -1.909, 19.145], [-6.336, -3.593, 19.136], [-2.178, -5.286, 19.148], [-6.331, -6.976, 19.154], [-10.487, -8.667, 19.162], [-8.724, -10.363, 20.127], [-0.416, -0.217, 20.121], [-4.572, -1.907, 20.11], [-8.722, -3.598, 20.114], [-4.57, -5.285, 20.115], [-8.724, -6.969, 20.114], [-4.569, -8.667, 20.122], [-11.074, -10.366, 21.087], [-2.766, -0.216, 21.083], [-6.92, -1.911, 21.077], [-2.765, -3.601, 21.08], [-6.92, -5.285, 21.077], [-2.765, -6.975, 21.085], [-6.918, -8.67, 21.086], [-5.147, -10.364, 22.087], [-5.149, -0.213, 22.082], [-0.999, -1.908, 22.075], [-5.152, -3.6, 22.076], [-9.304, -5.288, 22.082], [-5.149, -6.976, 22.084], [-9.305, -8.67, 22.079], [-7.536, -10.363, 23.066], [-7.534, -0.209, 23.062], [-3.386, -1.904, 23.059], [-7.536, -3.607, 23.069], [-3.38, -5.288, 23.067], [-7.538, -6.972, 23.065], [-3.381, -8.666, 23.063], [-9.889, -10.355, 24.037], [-1.583, -0.213, 24.022], [-5.733, -1.904, 24.027], [-1.583, -3.603, 24.025], [-5.738, -5.29, 24.028], [-9.885, -6.983, 24.047], [-5.732, -8.67, 24.032], [-3.962, -10.359, 25.011], [-3.968, -0.211, 25.012], [-8.133, -1.914, 24.993], [-3.974, -3.593, 25.002], [-8.126, -5.296, 25.02], [-3.96, -6.99, 25.025], [-8.129, -8.665, 24.988]]}}, {"contact_face": "(001)", "contact_strains_percent": [5.9, 0.1], "area_angstrom2": 98.4, "formula": "As53Ga28In24Si72W36", "electron_barrier_eV": -0.15, "hole_barrier_eV": 0.67, "interface_energy_J_per_m2": 1.92, "k_mesh": [4, 4, 1], "largest_force_eV_per_angstrom": 0.118, "relaxation_settled": true, "thickest_mixed_layer_angstrom": 0.0, "contact_atoms": 108, "contact_atoms_over_3.6_angstrom_from_the_semiconductors": 88, "structure_from_the_learned_potential": {"lattice_angstrom": [[8.308, 5.92, 0.0], [-8.308, 5.92, 0.0], [5.487, -1.016, 43.7]], "species": ["Si", "Si", "Si", "Si", "Si", "Si", "Si", "Si", "Si", "W", "W", "W", "W", "W", "W", "W", "W", "W", "Si", "Si", "Si", "Si", "Si", "Si", "Si", "Si", "Si", "As", "Ga", "As", "Ga", "As", "Ga", "As", "As", "Ga", "As", "As", "As", "In", "As", "In", "In", "In", "Ga", "Ga", "Ga", "Ga", "As", "As", "As", "As", "As", "In", "As", "In", "As", "In", "As", "In", "Ga", "As", "Ga", "As", "Ga", "As", "Ga", "As", "As", "In", "As", "In", "As", "In", "As", "In", "Ga", "As", "Ga", "As", "Ga", "As", "Ga", "As", "As", "In", "As", "In", "As", "In", "As", "In", "Ga", "As", "Ga", "As", "Ga", "As", "Ga", "As", "As", "As", "As", "As", "In", "In", "In", "In", "Ga", "Ga", "Ga", "Ga", "As", "As", "As", "As", "As", "As", "As", "In", "In", "In", "As", "In", "Ga", "Ga", "Ga", "Ga", "As", "As", "As", "As", "Si", "Si", "Si", "Si", "Si", "Si", "Si", "Si", "Si", "W", "W", "W", "W", "W", "W", "W", "W", "W", "Si", "Si", "Si", "Si", "Si", "Si", "Si", "Si", "Si", "Si", "Si", "Si", "Si", "Si", "Si", "Si", "Si", "Si", "W", "W", "W", "W", "W", "W", "W", "W", "W", "Si", "Si", "Si", "Si", "Si", "Si", "Si", "Si", "Si", "Si", "Si", "Si", "Si", "Si", "Si", "Si", "Si", "Si", "W", "W", "W", "W", "W", "W", "W", "W", "W", "Si", "Si", "Si", "Si", "Si", "Si", "Si", "Si", "Si"], "cartesian_positions_angstrom": [[5.5, 6.787, -16.404], [0.846, 6.141, -16.373], [-1.918, 8.099, -16.37], [2.694, 8.793, -16.37], [-0.056, 10.752, -16.362], [3.639, 4.14, -16.349], [1.794, 1.543, -16.342], [-3.759, 5.479, -16.331], [-0.988, 3.505, -16.211], [3.189, 6.458, -15.193], [-1.485, 5.858, -15.111], [0.363, 8.5, -15.123], [-0.5, 1.145, -15.117], [5.956, 4.451, -15.113], [-4.211, 7.786, -15.097], [-6.075, 5.152, -15.087], [1.4, 3.852, -15.077], [-3.376, 3.146, -15.061], [5.399, 6.615, -13.944], [1.033, 6.412, -13.91], [1.774, 1.596, -13.827], [-3.74, 5.415, -13.81], [-1.92, 8.104, -13.804], [2.615, 8.65, -13.806], [-0.072, 10.743, -13.771], [3.698, 4.262, -13.742], [-1.606, 2.554, -13.285], [-0.27, 4.572, -13.129], [3.969, 5.591, -11.53], [2.23, 7.429, -11.563], [-4.054, 5.973, -11.463], [-6.292, 7.131, -11.479], [-0.006, 11.562, -11.434], [-2.038, 7.502, -11.447], [6.194, 7.065, -11.384], [0.01, 6.141, -11.186], [-4.124, 4.619, -9.385], [0.008, 4.572, -9.299], [4.1, 4.547, -9.303], [2.05, 2.925, -9.445], [0.028, 10.449, -9.257], [-2.114, 2.965, -9.377], [2.129, 8.911, -9.358], [-2.088, 8.968, -9.29], [-4.148, 5.929, -7.26], [4.139, 5.93, -7.246], [0.021, 11.864, -7.237], [0.004, 5.928, -7.23], [-6.224, 7.302, -7.308], [6.234, 7.284, -7.295], [2.083, 7.294, -7.29], [-2.075, 7.283, -7.281], [-4.154, 4.557, -5.193], [2.077, 8.88, -5.193], [0.0, 10.478, -5.193], [-2.077, 8.88, -5.193], [0.0, 4.557, -5.193], [-2.077, 2.96, -5.193], [4.154, 4.557, -5.193], [2.077, 2.96, -5.193], [-4.154, 5.92, -3.116], [2.077, 7.283, -3.116], [-8.308, 5.92, -3.116], [-2.077, 7.283, -3.116], [0.0, 5.92, -3.116], [6.231, 7.283, -3.116], [4.154, 5.92, -3.116], [-6.231, 7.283, -3.116], [-4.154, 4.557, -1.038], [2.077, 8.88, -1.038], [0.0, 10.478, -1.038], [-2.077, 8.88, -1.038], [0.0, 4.557, -1.038], [-2.077, 2.96, -1.038], [4.154, 4.557, -1.038], [2.077, 2.96, -1.038], [-4.154, 5.92, 1.038], [2.077, 7.283, 1.038], [-8.308, 5.92, 1.038], [-2.077, 7.283, 1.038], [0.0, 5.92, 1.038], [6.231, 7.283, 1.038], [4.154, 5.92, 1.038], [-6.231, 7.283, 1.038], [-4.154, 4.557, 3.116], [2.077, 8.88, 3.116], [0.0, 10.478, 3.116], [-2.077, 8.88, 3.116], [0.0, 4.557, 3.116], [-2.077, 2.96, 3.116], [4.154, 4.557, 3.116], [2.077, 2.96, 3.116], [-4.154, 5.92, 5.193], [2.077, 7.283, 5.193], [-8.308, 5.92, 5.193], [-2.077, 7.283, 5.193], [0.0, 5.92, 5.193], [6.231, 7.283, 5.193], [4.154, 5.92, 5.193], [-6.231, 7.283, 5.193], [4.144, 4.55, 7.242], [0.008, 4.545, 7.251], [-0.004, 10.449, 7.251], [-4.16, 4.537, 7.286], [2.081, 2.949, 7.264], [-2.095, 8.868, 7.272], [-2.076, 2.953, 7.28], [2.074, 8.852, 7.306], [4.136, 5.931, 9.289], [0.024, 11.842, 9.29], [-0.007, 5.919, 9.309], [-4.165, 5.868, 9.386], [-6.219, 7.26, 9.334], [6.218, 7.254, 9.351], [-2.085, 7.25, 9.344], [2.074, 7.305, 9.448], [4.158, 4.484, 11.267], [-0.119, 4.454, 11.291], [0.073, 10.528, 11.378], [-1.993, 8.956, 11.324], [2.035, 3.012, 11.347], [-2.185, 2.895, 11.459], [-4.164, 4.598, 11.565], [2.058, 8.846, 11.646], [0.086, 11.868, 13.427], [4.102, 5.583, 13.434], [-3.958, 6.227, 13.45], [-0.204, 5.552, 13.46], [6.13, 7.07, 13.453], [-6.149, 7.415, 13.474], [1.932, 6.86, 13.499], [-1.785, 7.534, 13.495], [-0.514, 4.249, 15.677], [-1.571, 8.614, 15.745], [4.047, 4.766, 15.754], [2.186, 2.172, 15.779], [0.296, 11.351, 15.791], [5.952, 7.45, 15.795], [1.384, 6.872, 15.814], [-3.421, 6.028, 15.82], [3.106, 9.374, 15.874], [1.758, 4.476, 17.05], [-2.854, 3.795, 17.055], [6.341, 5.098, 17.058], [0.767, 9.081, 17.062], [-0.103, 1.844, 17.066], [-3.834, 8.397, 17.069], [-1.034, 6.434, 17.08], [-5.708, 5.782, 17.101], [3.643, 7.082, 17.106], [-0.567, 4.133, 18.274], [4.044, 4.783, 18.306], [-1.506, 8.734, 18.306], [0.324, 11.382, 18.317], [2.193, 2.162, 18.315], [-3.342, 6.109, 18.317], [5.918, 7.411, 18.318], [1.276, 6.761, 18.317], [3.119, 9.394, 18.332], [1.735, 4.463, 19.598], [3.592, 7.086, 19.611], [-2.867, 3.805, 19.599], [-3.81, 8.409, 19.608], [6.345, 5.113, 19.602], [-0.109, 1.843, 19.602], [-1.034, 6.433, 19.6], [0.797, 9.066, 19.603], [-5.662, 5.785, 19.611], [2.192, 2.165, 20.904], [4.042, 4.788, 20.903], [5.893, 7.424, 20.898], [-3.349, 6.108, 20.9], [-1.506, 8.737, 20.9], [0.34, 11.371, 20.9], [-0.57, 4.137, 20.893], [1.273, 6.767, 20.896], [3.117, 9.397, 20.892], [1.734, 4.464, 22.164], [3.581, 7.093, 22.162], [-2.88, 3.807, 22.159], [-3.807, 8.409, 22.178], [6.346, 5.12, 22.164], [-0.112, 1.834, 22.164], [-1.035, 6.437, 22.16], [0.809, 9.066, 22.162], [-5.653, 5.78, 22.161], [2.194, 2.163, 23.499], [4.038, 4.792, 23.496], [5.888, 7.426, 23.487], [-3.341, 6.107, 23.493], [-1.498, 8.739, 23.497], [0.347, 11.37, 23.485], [-0.574, 4.136, 23.488], [1.272, 6.765, 23.49], [3.12, 9.396, 23.484], [-5.648, 5.781, 24.753], [-3.808, 8.411, 24.789], [6.339, 5.121, 24.762], [-2.882, 3.809, 24.751], [-1.032, 6.439, 24.758], [0.812, 9.064, 24.753], [-0.119, 1.837, 24.758], [1.726, 4.464, 24.762], [3.575, 7.094, 24.751], [2.205, 2.173, 26.065], [4.027, 4.77, 26.057], [5.876, 7.43, 26.037], [-3.33, 6.134, 26.052], [-1.503, 8.729, 26.065], [0.347, 11.365, 26.018], [-0.575, 4.143, 26.057], [1.27, 6.763, 26.058], [3.123, 9.388, 26.034]]}, "structure_relaxed_in_r2scan": {"lattice_angstrom": [[8.308, 5.92, 0.0], [-8.308, 5.92, 0.0], [5.485, -1.003, 43.683]], "species": ["Si", "Si", "Si", "Si", "Si", "Si", "Si", "Si", "Si", "W", "W", "W", "W", "W", "W", "W", "W", "W", "Si", "Si", "Si", "Si", "Si", "Si", "Si", "Si", "Si", "As", "Ga", "As", "Ga", "As", "Ga", "As", "As", "Ga", "As", "As", "As", "In", "As", "In", "In", "In", "Ga", "Ga", "Ga", "Ga", "As", "As", "As", "As", "As", "In", "As", "In", "As", "In", "As", "In", "Ga", "As", "Ga", "As", "Ga", "As", "Ga", "As", "As", "In", "As", "In", "As", "In", "As", "In", "Ga", "As", "Ga", "As", "Ga", "As", "Ga", "As", "As", "In", "As", "In", "As", "In", "As", "In", "Ga", "As", "Ga", "As", "Ga", "As", "Ga", "As", "As", "As", "As", "As", "In", "In", "In", "In", "Ga", "Ga", "Ga", "Ga", "As", "As", "As", "As", "As", "As", "As", "In", "In", "In", "As", "In", "Ga", "Ga", "Ga", "Ga", "As", "As", "As", "As", "Si", "Si", "Si", "Si", "Si", "Si", "Si", "Si", "Si", "W", "W", "W", "W", "W", "W", "W", "W", "W", "Si", "Si", "Si", "Si", "Si", "Si", "Si", "Si", "Si", "Si", "Si", "Si", "Si", "Si", "Si", "Si", "Si", "Si", "W", "W", "W", "W", "W", "W", "W", "W", "W", "Si", "Si", "Si", "Si", "Si", "Si", "Si", "Si", "Si", "Si", "Si", "Si", "Si", "Si", "Si", "Si", "Si", "Si", "W", "W", "W", "W", "W", "W", "W", "W", "W", "Si", "Si", "Si", "Si", "Si", "Si", "Si", "Si", "Si"], "cartesian_positions_angstrom": [[5.498, 6.769, -16.376], [0.855, 6.123, -16.351], [-1.912, 8.044, -16.35], [2.705, 8.792, -16.338], [-0.062, 10.759, -16.325], [3.62, 4.113, -16.322], [1.796, 1.521, -16.339], [-3.761, 5.47, -16.315], [-0.987, 3.477, -16.199], [3.202, 6.446, -15.152], [-1.47, 5.817, -15.1], [0.396, 8.498, -15.085], [-0.509, 1.152, -15.097], [5.941, 4.391, -15.079], [-4.212, 7.781, -15.095], [-6.075, 5.135, -15.088], [1.4, 3.844, -15.048], [-3.38, 3.104, -15.022], [5.403, 6.533, -13.902], [1.054, 6.416, -13.887], [1.733, 1.598, -13.829], [-3.702, 5.346, -13.797], [-1.872, 8.056, -13.795], [2.635, 8.62, -13.748], [-0.14, 10.729, -13.73], [3.691, 4.33, -13.68], [-1.638, 2.496, -13.236], [-0.252, 4.562, -13.112], [3.894, 5.586, -11.497], [2.248, 7.477, -11.488], [-4.041, 5.982, -11.492], [-6.305, 7.124, -11.496], [-0.036, 11.56, -11.431], [-2.008, 7.517, -11.457], [6.119, 6.985, -11.364], [0.061, 6.196, -11.213], [-4.103, 4.655, -9.381], [0.01, 4.58, -9.332], [4.08, 4.518, -9.283], [2.03, 2.904, -9.449], [0.028, 10.463, -9.241], [-2.114, 2.969, -9.398], [2.151, 8.961, -9.321], [-2.082, 8.976, -9.296], [-4.142, 5.94, -7.261], [4.134, 5.927, -7.25], [0.011, 11.869, -7.233], [0.002, 5.919, -7.25], [-6.231, 7.298, -7.299], [6.224, 7.29, -7.298], [2.081, 7.296, -7.287], [-2.07, 7.291, -7.283], [-4.154, 4.557, -5.193], [2.077, 8.88, -5.193], [0.0, 10.478, -5.193], [-2.077, 8.88, -5.193], [0.0, 4.557, -5.193], [-2.077, 2.96, -5.193], [4.154, 4.557, -5.193], [2.077, 2.96, -5.193], [-4.154, 5.92, -3.116], [2.077, 7.283, -3.116], [-8.308, 5.92, -3.116], [-2.077, 7.283, -3.116], [0.0, 5.92, -3.116], [6.231, 7.283, -3.116], [4.154, 5.92, -3.116], [-6.231, 7.283, -3.116], [-4.154, 4.557, -1.038], [2.077, 8.88, -1.038], [0.0, 10.478, -1.038], [-2.077, 8.88, -1.038], [0.0, 4.557, -1.038], [-2.077, 2.96, -1.038], [4.154, 4.557, -1.038], [2.077, 2.96, -1.038], [-4.154, 5.92, 1.038], [2.077, 7.283, 1.038], [-8.308, 5.92, 1.038], [-2.077, 7.283, 1.038], [0.0, 5.92, 1.038], [6.231, 7.283, 1.038], [4.154, 5.92, 1.038], [-6.231, 7.283, 1.038], [-4.154, 4.557, 3.116], [2.077, 8.88, 3.116], [0.0, 10.478, 3.116], [-2.077, 8.88, 3.116], [0.0, 4.557, 3.116], [-2.077, 2.96, 3.116], [4.154, 4.557, 3.116], [2.077, 2.96, 3.116], [-4.154, 5.92, 5.193], [2.077, 7.283, 5.193], [-8.308, 5.92, 5.193], [-2.077, 7.283, 5.193], [0.0, 5.92, 5.193], [6.231, 7.283, 5.193], [4.154, 5.92, 5.193], [-6.231, 7.283, 5.193], [4.145, 4.558, 7.241], [0.009, 4.557, 7.25], [-0.004, 10.462, 7.255], [-4.158, 4.551, 7.285], [2.083, 2.956, 7.266], [-2.092, 8.874, 7.277], [-2.075, 2.959, 7.286], [2.077, 8.859, 7.313], [4.136, 5.942, 9.285], [0.024, 11.855, 9.299], [-0.0, 5.937, 9.305], [-4.164, 5.874, 9.396], [-6.217, 7.272, 9.335], [6.217, 7.264, 9.355], [-2.085, 7.264, 9.351], [2.077, 7.319, 9.455], [4.162, 4.499, 11.264], [-0.125, 4.459, 11.272], [0.083, 10.541, 11.382], [-1.986, 8.971, 11.332], [2.042, 3.028, 11.341], [-2.194, 2.899, 11.471], [-4.168, 4.612, 11.573], [2.06, 8.844, 11.673], [0.098, 11.89, 13.438], [4.087, 5.584, 13.444], [-3.977, 6.22, 13.495], [-0.225, 5.507, 13.478], [6.118, 7.074, 13.461], [-6.154, 7.464, 13.473], [1.908, 6.854, 13.502], [-1.799, 7.565, 13.514], [-0.494, 4.247, 15.656], [-1.612, 8.628, 15.726], [4.026, 4.675, 15.708], [2.182, 2.232, 15.756], [0.257, 11.372, 15.782], [5.999, 7.39, 15.8], [1.376, 6.841, 15.83], [-3.42, 5.973, 15.828], [3.127, 9.435, 15.804], [1.746, 4.486, 17.034], [-2.817, 3.776, 17.05], [6.323, 5.069, 17.046], [0.749, 9.086, 17.049], [-0.093, 1.858, 17.056], [-3.837, 8.37, 17.059], [-1.03, 6.438, 17.063], [-5.713, 5.774, 17.076], [3.641, 7.089, 17.07], [-0.559, 4.134, 18.275], [4.041, 4.778, 18.282], [-1.516, 8.725, 18.299], [0.314, 11.385, 18.304], [2.186, 2.159, 18.311], [-3.339, 6.097, 18.312], [5.92, 7.394, 18.319], [1.275, 6.768, 18.318], [3.116, 9.383, 18.284], [1.734, 4.463, 19.6], [3.586, 7.091, 19.596], [-2.879, 3.795, 19.597], [-3.813, 8.402, 19.607], [6.339, 5.101, 19.6], [-0.111, 1.838, 19.603], [-1.036, 6.427, 19.603], [0.803, 9.064, 19.597], [-5.662, 5.767, 19.601], [2.191, 2.157, 20.895], [4.041, 4.78, 20.891], [5.891, 7.412, 20.889], [-3.352, 6.1, 20.889], [-1.511, 8.731, 20.891], [0.337, 11.364, 20.891], [-0.571, 4.13, 20.884], [1.277, 6.762, 20.882], [3.119, 9.392, 20.878], [1.729, 4.456, 22.157], [3.58, 7.084, 22.152], [-2.881, 3.797, 22.152], [-3.808, 8.405, 22.167], [6.343, 5.112, 22.156], [-0.116, 1.824, 22.157], [-1.037, 6.431, 22.154], [0.805, 9.063, 22.152], [-5.656, 5.775, 22.151], [2.189, 2.16, 23.5], [4.032, 4.79, 23.498], [5.886, 7.423, 23.492], [-3.342, 6.096, 23.495], [-1.497, 8.726, 23.498], [0.344, 11.361, 23.488], [-0.577, 4.134, 23.489], [1.271, 6.758, 23.49], [3.113, 9.384, 23.484], [-5.65, 5.772, 24.755], [-3.808, 8.404, 24.791], [6.34, 5.114, 24.764], [-2.883, 3.796, 24.753], [-1.036, 6.432, 24.748], [0.815, 9.058, 24.751], [-0.12, 1.828, 24.759], [1.725, 4.452, 24.752], [3.574, 7.094, 24.747], [2.2, 2.163, 26.057], [4.022, 4.764, 26.048], [5.878, 7.42, 26.038], [-3.333, 6.125, 26.042], [-1.504, 8.727, 26.054], [0.347, 11.361, 26.017], [-0.576, 4.133, 26.053], [1.268, 6.753, 26.051], [3.119, 9.384, 26.033]]}}, {"contact_face": "(001)", "contact_strains_percent": [6.2, -0.2], "area_angstrom2": 98.4, "formula": "As58Ga28In28Si73W36", "electron_barrier_eV": -0.18, "hole_barrier_eV": 0.7, "interface_energy_J_per_m2": 1.92, "rough_electron_barriers_at_the_semiconductors_upper_and_lower_faces_from_the_field_in_its_middle_eV": [-0.26, -0.09], "k_mesh": [4, 2, 1], "largest_force_eV_per_angstrom": 0.062, "relaxation_settled": true, "thickest_mixed_layer_angstrom": 0.0, "contact_atoms": 109, "contact_atoms_over_3.6_angstrom_from_the_semiconductors": 83, "structure_from_the_learned_potential": {"lattice_angstrom": [[4.154, 5.92, 0.0], [-12.462, 5.92, 0.0], [-1.313, 3.156, 46.15]], "species": ["Si", "Si", "Si", "Si", "Si", "Si", "Si", "Si", "Si", "W", "W", "W", "W", "W", "W", "W", "W", "W", "Si", "Si", "Si", "Si", "Si", "Si", "Si", "Si", "Si", "As", "In", "As", "In", "As", "As", "In", "As", "In", "Ga", "As", "As", "Ga", "Ga", "As", "Ga", "As", "As", "As", "As", "In", "As", "In", "In", "In", "Ga", "Ga", "Ga", "Ga", "As", "As", "As", "As", "As", "In", "As", "In", "As", "In", "As", "In", "Ga", "As", "Ga", "As", "Ga", "As", "Ga", "As", "As", "In", "As", "In", "As", "In", "As", "In", "Ga", "As", "Ga", "As", "Ga", "As", "Ga", "As", "As", "In", "As", "In", "As", "In", "As", "In", "Ga", "As", "Ga", "As", "Ga", "As", "Ga", "As", "As", "As", "As", "As", "In", "In", "In", "In", "Ga", "Ga", "Ga", "As", "Ga", "As", "As", "As", "As", "As", "In", "In", "As", "In", "As", "In", "Ga", "Ga", "As", "As", "Ga", "As", "As", "Ga", "As", "Si", "Si", "Si", "Si", "Si", "Si", "Si", "Si", "Si", "Si", "W", "W", "W", "W", "W", "W", "W", "W", "W", "Si", "Si", "Si", "Si", "Si", "Si", "Si", "Si", "Si", "Si", "Si", "Si", "Si", "Si", "Si", "Si", "Si", "Si", "W", "W", "W", "W", "W", "W", "W", "W", "W", "Si", "Si", "Si", "Si", "Si", "Si", "Si", "Si", "Si", "Si", "Si", "Si", "Si", "Si", "Si", "Si", "Si", "Si", "W", "W", "W", "W", "W", "W", "W", "W", "W", "Si", "Si", "Si", "Si", "Si", "Si", "Si", "Si", "Si"], "cartesian_positions_angstrom": [[1.575, 2.634, -18.562], [-1.664, 3.292, -18.544], [-7.19, 11.212, -18.542], [-7.657, 7.935, -18.542], [-8.128, 4.687, -18.538], [-4.87, 3.999, -18.53], [-4.417, 7.326, -18.521], [-1.167, 6.619, -18.434], [2.058, 5.896, -18.396], [0.212, 4.503, -17.336], [-8.972, 9.782, -17.326], [-3.059, 5.375, -17.284], [-0.226, 1.299, -17.29], [-6.274, 5.994, -17.285], [-2.605, 8.724, -17.272], [-5.804, 9.286, -17.276], [-3.554, 2.071, -17.245], [-9.501, 6.585, -17.253], [-1.724, 3.57, -16.086], [1.587, 2.641, -16.049], [-7.607, 7.86, -16.013], [-4.458, 7.311, -15.996], [-7.302, 11.233, -16.004], [-4.85, 4.132, -15.968], [-8.121, 4.741, -15.958], [-1.897, 7.015, -15.599], [0.248, 5.982, -15.346], [-1.772, 1.29, -15.238], [-6.327, 8.688, -13.751], [-8.1, 10.675, -13.645], [-10.269, 9.122, -13.59], [-8.315, 4.312, -13.552], [-4.402, 4.263, -13.511], [-2.232, 8.448, -13.397], [0.115, 4.818, -13.238], [-2.017, 3.212, -13.252], [-8.305, 5.864, -11.55], [-10.265, 7.396, -11.568], [-6.258, 7.229, -11.551], [-8.177, 11.954, -11.498], [-4.292, 5.757, -11.445], [-1.978, 1.451, -11.322], [0.054, 6.054, -11.177], [-2.188, 7.083, -11.232], [-8.25, 10.537, -9.425], [-8.349, 4.565, -9.407], [-4.223, 4.471, -9.328], [-6.244, 8.848, -9.442], [0.074, 4.564, -9.244], [-10.297, 8.903, -9.399], [-2.177, 8.844, -9.296], [-2.041, 3.028, -9.254], [-8.315, 5.914, -7.291], [-8.273, 11.838, -7.287], [-4.19, 5.903, -7.274], [0.022, 5.946, -7.217], [-6.244, 7.295, -7.31], [-10.362, 7.307, -7.303], [-2.048, 1.362, -7.245], [-2.1, 7.249, -7.236], [-8.308, 4.557, -5.193], [-6.231, 8.88, -5.193], [-4.154, 4.557, -5.193], [-6.231, 2.96, -5.193], [-8.308, 10.478, -5.193], [-10.385, 8.88, -5.193], [0.0, 4.557, -5.193], [-2.077, 2.96, -5.193], [-8.308, 5.92, -3.116], [-6.231, 7.283, -3.116], [-4.154, 5.92, -3.116], [-2.077, 7.283, -3.116], [-12.462, 5.92, -3.116], [-10.385, 7.283, -3.116], [0.0, 5.92, -3.116], [-2.077, 1.363, -3.116], [-8.308, 4.557, -1.038], [-6.231, 8.88, -1.038], [-4.154, 4.557, -1.038], [-6.231, 2.96, -1.038], [-8.308, 10.478, -1.038], [-10.385, 8.88, -1.038], [0.0, 4.557, -1.038], [-2.077, 2.96, -1.038], [-8.308, 5.92, 1.038], [-6.231, 7.283, 1.038], [-4.154, 5.92, 1.038], [-2.077, 7.283, 1.038], [-12.462, 5.92, 1.038], [-10.385, 7.283, 1.038], [0.0, 5.92, 1.038], [-2.077, 1.363, 1.038], [-8.308, 4.557, 3.116], [-6.231, 8.88, 3.116], [-4.154, 4.557, 3.116], [-2.077, 8.88, 3.116], [-8.308, 10.478, 3.116], [-10.385, 8.88, 3.116], [0.0, 4.557, 3.116], [-2.077, 2.96, 3.116], [-8.308, 5.92, 5.193], [-6.231, 7.283, 5.193], [-4.154, 5.92, 5.193], [-2.077, 7.283, 5.193], [-12.462, 5.92, 5.193], [-10.385, 7.283, 5.193], [0.0, 5.92, 5.193], [-2.077, 1.363, 5.193], [-8.329, 10.435, 7.213], [-0.02, 4.54, 7.233], [-8.283, 4.553, 7.28], [-4.155, 4.569, 7.304], [-6.21, 8.882, 7.265], [-10.409, 8.858, 7.268], [-2.105, 2.952, 7.284], [-2.067, 8.863, 7.304], [-8.392, 11.815, 9.231], [-0.039, 5.932, 9.253], [-8.252, 5.911, 9.358], [-10.411, 7.161, 9.283], [-4.123, 5.922, 9.401], [-6.187, 7.297, 9.358], [-2.129, 1.375, 9.401], [-2.073, 7.333, 9.46], [-8.398, 10.304, 11.172], [-0.031, 4.446, 11.216], [-6.153, 8.999, 11.343], [-10.481, 8.714, 11.342], [-8.23, 4.647, 11.514], [-2.155, 2.965, 11.533], [-4.152, 4.66, 11.581], [-2.016, 8.908, 11.621], [-8.576, 11.533, 13.218], [0.001, 5.776, 13.202], [-10.634, 7.014, 13.433], [-6.196, 7.566, 13.504], [-8.217, 6.056, 13.577], [2.021, 7.134, 13.586], [-1.934, 7.228, 13.719], [-4.211, 5.982, 13.745], [-8.843, 9.786, 15.211], [0.276, 4.515, 15.253], [-10.847, 8.497, 15.263], [-6.686, 8.712, 15.547], [-4.782, 5.12, 16.014], [-7.991, 5.745, 16.016], [-1.219, 7.784, 16.027], [2.063, 7.177, 16.039], [-1.861, 4.51, 16.043], [-4.24, 8.397, 16.105], [-11.139, 6.246, 16.158], [-0.222, 2.575, 17.263], [-5.638, 10.352, 17.302], [-6.619, 3.819, 17.322], [-3.482, 3.171, 17.328], [0.213, 5.916, 17.328], [-9.378, 7.726, 17.324], [-8.939, 11.21, 17.333], [-6.159, 7.043, 17.36], [-2.986, 6.457, 17.384], [1.669, 3.889, 18.417], [-7.564, 9.116, 18.464], [-1.575, 4.487, 18.557], [2.128, 7.148, 18.572], [-8.04, 5.816, 18.584], [-4.808, 5.12, 18.604], [-1.132, 7.786, 18.608], [-4.331, 8.43, 18.602], [-11.259, 6.529, 18.591], [-6.208, 7.146, 19.886], [-6.655, 3.842, 19.888], [-2.957, 6.455, 19.901], [-9.412, 7.827, 19.848], [-5.735, 10.419, 19.861], [-0.176, 2.565, 19.838], [-8.952, 11.078, 19.854], [-3.419, 3.176, 19.885], [0.288, 5.801, 19.871], [-7.571, 9.117, 21.143], [-8.037, 5.813, 21.175], [-4.346, 8.451, 21.177], [1.661, 3.852, 21.127], [-11.258, 6.488, 21.156], [-1.574, 4.497, 21.164], [2.121, 7.15, 21.167], [-4.808, 5.15, 21.187], [-1.122, 7.795, 21.185], [-6.186, 7.13, 22.442], [-6.653, 3.844, 22.456], [-2.964, 6.476, 22.449], [-9.409, 7.795, 22.424], [-5.727, 10.426, 22.433], [-0.178, 2.532, 22.42], [-8.955, 11.089, 22.42], [-3.421, 3.188, 22.454], [0.274, 5.823, 22.428], [-7.57, 9.117, 23.747], [-8.035, 5.828, 23.765], [-4.342, 8.456, 23.77], [1.661, 3.85, 23.736], [-11.261, 6.484, 23.754], [-1.576, 4.496, 23.757], [2.124, 7.133, 23.756], [-4.81, 5.158, 23.776], [-1.109, 7.784, 23.77], [-8.953, 11.078, 25.014], [-9.423, 7.809, 25.021], [-5.729, 10.441, 25.033], [0.277, 5.801, 25.007], [-0.186, 2.53, 25.016], [-2.972, 6.469, 25.034], [-3.425, 3.185, 25.052], [-6.192, 7.151, 25.033], [-6.657, 3.855, 25.055], [-7.572, 9.128, 26.317], [-8.025, 5.836, 26.331], [-4.334, 8.471, 26.332], [1.658, 3.844, 26.314], [-11.266, 6.491, 26.324], [-1.586, 4.473, 26.319], [2.12, 7.128, 26.318], [-4.813, 5.14, 26.356], [-1.115, 7.803, 26.317]]}, "structure_relaxed_in_r2scan": {"lattice_angstrom": [[4.154, 5.92, 0.0], [-12.462, 5.92, 0.0], [-1.274, 3.27, 46.083]], "species": ["Si", "Si", "Si", "Si", "Si", "Si", "Si", "Si", "Si", "W", "W", "W", "W", "W", "W", "W", "W", "W", "Si", "Si", "Si", "Si", "Si", "Si", "Si", "Si", "Si", "As", "In", "As", "In", "As", "As", "In", "As", "In", "Ga", "As", "As", "Ga", "Ga", "As", "Ga", "As", "As", "As", "As", "In", "As", "In", "In", "In", "Ga", "Ga", "Ga", "Ga", "As", "As", "As", "As", "As", "In", "As", "In", "As", "In", "As", "In", "Ga", "As", "Ga", "As", "Ga", "As", "Ga", "As", "As", "In", "As", "In", "As", "In", "As", "In", "Ga", "As", "Ga", "As", "Ga", "As", "Ga", "As", "As", "In", "As", "In", "As", "In", "As", "In", "Ga", "As", "Ga", "As", "Ga", "As", "Ga", "As", "As", "As", "As", "As", "In", "In", "In", "In", "Ga", "Ga", "Ga", "As", "Ga", "As", "As", "As", "As", "As", "In", "In", "As", "In", "As", "In", "Ga", "Ga", "As", "As", "Ga", "As", "As", "Ga", "As", "Si", "Si", "Si", "Si", "Si", "Si", "Si", "Si", "Si", "Si", "W", "W", "W", "W", "W", "W", "W", "W", "W", "Si", "Si", "Si", "Si", "Si", "Si", "Si", "Si", "Si", "Si", "Si", "Si", "Si", "Si", "Si", "Si", "Si", "Si", "W", "W", "W", "W", "W", "W", "W", "W", "W", "Si", "Si", "Si", "Si", "Si", "Si", "Si", "Si", "Si", "Si", "Si", "Si", "Si", "Si", "Si", "Si", "Si", "Si", "W", "W", "W", "W", "W", "W", "W", "W", "W", "Si", "Si", "Si", "Si", "Si", "Si", "Si", "Si", "Si"], "cartesian_positions_angstrom": [[1.558, 2.552, -18.535], [-1.684, 3.289, -18.517], [-7.201, 11.16, -18.517], [-7.685, 7.88, -18.498], [-8.156, 4.628, -18.507], [-4.863, 3.947, -18.5], [-4.442, 7.279, -18.454], [-1.171, 6.584, -18.416], [2.068, 5.84, -18.413], [0.234, 4.469, -17.315], [-9.009, 9.763, -17.312], [-3.045, 5.31, -17.252], [-0.25, 1.258, -17.248], [-6.274, 5.886, -17.268], [-2.602, 8.654, -17.224], [-5.83, 9.237, -17.231], [-3.522, 1.986, -17.21], [-9.534, 6.544, -17.205], [-1.693, 3.536, -16.08], [1.556, 2.626, -16.028], [-7.564, 7.742, -15.978], [-4.6, 7.181, -15.853], [-7.405, 11.198, -15.964], [-4.82, 4.025, -15.97], [-8.145, 4.687, -15.933], [-2.203, 6.95, -15.421], [0.028, 5.991, -15.367], [-1.824, 1.29, -15.209], [-6.246, 8.599, -13.766], [-8.084, 10.587, -13.598], [-10.266, 9.046, -13.601], [-8.356, 4.398, -13.524], [-4.407, 4.251, -13.502], [-2.296, 8.536, -13.332], [0.129, 4.798, -13.27], [-2.024, 3.232, -13.256], [-8.311, 5.9, -11.514], [-10.287, 7.399, -11.527], [-6.251, 7.237, -11.507], [-8.18, 11.931, -11.523], [-4.311, 5.744, -11.437], [-1.972, 1.45, -11.345], [0.048, 6.067, -11.226], [-2.213, 7.072, -11.227], [-8.258, 10.545, -9.42], [-8.343, 4.572, -9.392], [-4.22, 4.457, -9.323], [-6.245, 8.86, -9.423], [0.069, 4.59, -9.262], [-10.312, 8.914, -9.383], [-2.178, 8.83, -9.293], [-2.028, 3.02, -9.272], [-8.316, 5.916, -7.289], [-8.275, 11.84, -7.29], [-4.192, 5.894, -7.282], [0.019, 5.945, -7.226], [-6.243, 7.294, -7.301], [-10.366, 7.31, -7.294], [-2.048, 1.366, -7.249], [-2.104, 7.244, -7.228], [-8.308, 4.557, -5.193], [-6.231, 8.88, -5.193], [-4.154, 4.557, -5.193], [-6.231, 2.96, -5.193], [-8.308, 10.478, -5.193], [-10.385, 8.88, -5.193], [0.0, 4.557, -5.193], [-2.077, 2.96, -5.193], [-8.308, 5.92, -3.116], [-6.231, 7.283, -3.116], [-4.154, 5.92, -3.116], [-2.077, 7.283, -3.116], [-12.462, 5.92, -3.116], [-10.385, 7.283, -3.116], [0.0, 5.92, -3.116], [-2.077, 1.363, -3.116], [-8.308, 4.557, -1.038], [-6.231, 8.88, -1.038], [-4.154, 4.557, -1.038], [-6.231, 2.96, -1.038], [-8.308, 10.478, -1.038], [-10.385, 8.88, -1.038], [0.0, 4.557, -1.038], [-2.077, 2.96, -1.038], [-8.308, 5.92, 1.038], [-6.231, 7.283, 1.038], [-4.154, 5.92, 1.038], [-2.077, 7.283, 1.038], [-12.462, 5.92, 1.038], [-10.385, 7.283, 1.038], [0.0, 5.92, 1.038], [-2.077, 1.363, 1.038], [-8.308, 4.557, 3.116], [-6.231, 8.88, 3.116], [-4.154, 4.557, 3.116], [-2.077, 8.88, 3.116], [-8.308, 10.478, 3.116], [-10.385, 8.88, 3.116], [0.0, 4.557, 3.116], [-2.077, 2.96, 3.116], [-8.308, 5.92, 5.193], [-6.231, 7.283, 5.193], [-4.154, 5.92, 5.193], [-2.077, 7.283, 5.193], [-12.462, 5.92, 5.193], [-10.385, 7.283, 5.193], [0.0, 5.92, 5.193], [-2.077, 1.363, 5.193], [-8.336, 10.429, 7.212], [-0.019, 4.547, 7.239], [-8.286, 4.56, 7.276], [-4.15, 4.571, 7.287], [-6.21, 8.882, 7.26], [-10.42, 8.846, 7.288], [-2.101, 2.946, 7.29], [-2.065, 8.865, 7.3], [-8.417, 11.786, 9.247], [-0.035, 5.93, 9.27], [-8.256, 5.91, 9.362], [-10.433, 7.136, 9.3], [-4.118, 5.921, 9.379], [-6.188, 7.292, 9.332], [-2.124, 1.378, 9.406], [-2.073, 7.339, 9.445], [-8.421, 10.262, 11.184], [-0.018, 4.477, 11.255], [-6.149, 8.987, 11.32], [-10.516, 8.688, 11.37], [-8.249, 4.657, 11.5], [-2.128, 2.975, 11.535], [-4.136, 4.655, 11.527], [-2.023, 8.935, 11.588], [-8.642, 11.5, 13.234], [-0.021, 5.849, 13.247], [-10.698, 6.937, 13.494], [-6.228, 7.479, 13.401], [-8.269, 6.019, 13.606], [2.03, 7.175, 13.582], [-1.975, 7.297, 13.661], [-4.194, 5.975, 13.676], [-8.781, 9.748, 15.207], [0.179, 4.536, 15.257], [-10.88, 8.543, 15.272], [-6.415, 8.751, 15.401], [-4.665, 5.127, 15.932], [-7.97, 5.815, 16.005], [-1.301, 7.826, 15.98], [2.13, 7.246, 16.015], [-1.963, 4.57, 15.975], [-4.139, 8.511, 15.986], [-11.05, 6.261, 16.092], [-0.189, 2.655, 17.22], [-5.63, 10.414, 17.281], [-6.571, 3.882, 17.264], [-3.485, 3.185, 17.278], [0.244, 6.02, 17.279], [-9.36, 7.847, 17.254], [-8.88, 11.255, 17.267], [-6.114, 7.088, 17.302], [-2.978, 6.494, 17.351], [1.707, 3.962, 18.397], [-7.506, 9.167, 18.445], [-1.56, 4.561, 18.502], [2.184, 7.185, 18.531], [-8.036, 5.896, 18.533], [-4.785, 5.159, 18.562], [-1.139, 7.847, 18.57], [-4.31, 8.492, 18.532], [-11.226, 6.6, 18.528], [-6.168, 7.203, 19.852], [-6.639, 3.904, 19.852], [-2.94, 6.517, 19.874], [-9.388, 7.885, 19.811], [-5.706, 10.484, 19.828], [-0.148, 2.614, 19.805], [-8.914, 11.134, 19.814], [-3.397, 3.239, 19.85], [0.306, 5.871, 19.839], [-7.546, 9.176, 21.096], [-8.003, 5.871, 21.127], [-4.313, 8.502, 21.134], [1.694, 3.913, 21.076], [-11.232, 6.553, 21.102], [-1.547, 4.557, 21.114], [2.145, 7.208, 21.12], [-4.785, 5.216, 21.144], [-1.089, 7.854, 21.143], [-6.163, 7.189, 22.398], [-6.63, 3.908, 22.41], [-2.936, 6.533, 22.404], [-9.388, 7.855, 22.375], [-5.7, 10.486, 22.386], [-0.154, 2.594, 22.371], [-8.928, 11.151, 22.37], [-3.388, 3.238, 22.403], [0.301, 5.889, 22.382], [-7.548, 9.177, 23.718], [-8.011, 5.894, 23.731], [-4.318, 8.517, 23.74], [1.688, 3.904, 23.701], [-11.242, 6.548, 23.718], [-1.54, 4.554, 23.721], [2.158, 7.182, 23.715], [-4.783, 5.225, 23.738], [-1.08, 7.841, 23.731], [-8.927, 11.134, 24.978], [-9.399, 7.863, 24.986], [-5.702, 10.5, 25.0], [0.313, 5.859, 24.974], [-0.159, 2.59, 24.977], [-2.932, 6.528, 24.998], [-3.393, 3.25, 25.012], [-6.163, 7.207, 24.997], [-6.628, 3.916, 25.017], [-7.536, 9.175, 26.278], [-7.994, 5.872, 26.289], [-4.308, 8.541, 26.288], [1.691, 3.896, 26.275], [-11.237, 6.526, 26.282], [-1.563, 4.556, 26.27], [2.14, 7.198, 26.263], [-4.774, 5.2, 26.298], [-1.091, 7.882, 26.255]]}}, {"contact_face": "(103)", "contact_strains_percent": [3.5, -4.5], "area_angstrom2": 98.4, "formula": "As49Ga28In24Si70W35", "electron_barrier_eV": -0.04, "hole_barrier_eV": 0.56, "interface_energy_J_per_m2": 2.09, "rough_electron_barriers_at_the_semiconductors_upper_and_lower_faces_from_the_field_in_its_middle_eV": [0.42, -0.51], "k_mesh": [4, 4, 1], "largest_force_eV_per_angstrom": 0.118, "relaxation_settled": true, "thickest_mixed_layer_angstrom": 0.0, "contact_atoms": 105, "contact_atoms_over_3.6_angstrom_from_the_semiconductors": 75, "structure_from_the_learned_potential": {"lattice_angstrom": [[8.308, 5.92, 0.0], [-8.308, 5.92, 0.0], [4.77, -2.43, 40.333]], "species": ["Si", "Si", "Si", "Si", "Si", "Si", "Si", "Si", "Si", "W", "Si", "W", "W", "W", "W", "W", "Si", "W", "W", "W", "Si", "Si", "Si", "Si", "Si", "Si", "Si", "W", "Si", "Si", "As", "Ga", "As", "As", "Ga", "Ga", "Ga", "As", "As", "As", "As", "In", "In", "In", "As", "In", "Ga", "Ga", "Ga", "As", "Ga", "As", "As", "As", "As", "In", "As", "In", "As", "In", "As", "In", "Ga", "As", "Ga", "As", "Ga", "As", "Ga", "As", "As", "In", "As", "In", "As", "In", "As", "In", "Ga", "As", "Ga", "As", "Ga", "As", "Ga", "As", "As", "In", "As", "In", "As", "In", "As", "In", "Ga", "As", "Ga", "As", "Ga", "As", "Ga", "As", "As", "As", "As", "As", "In", "In", "In", "In", "Ga", "Ga", "Ga", "Ga", "As", "As", "As", "As", "As", "As", "As", "As", "In", "In", "In", "In", "Ga", "Ga", "Ga", "Ga", "As", "Si", "Si", "Si", "Si", "W", "W", "Si", "W", "W", "Si", "Si", "Si", "W", "Si", "Si", "Si", "W", "W", "Si", "Si", "Si", "W", "W", "W", "Si", "Si", "Si", "Si", "Si", "Si", "Si", "Si", "Si", "Si", "Si", "W", "W", "W", "W", "W", "Si", "Si", "Si", "Si", "Si", "Si", "Si", "Si", "Si", "Si", "W", "W", "W", "W", "W", "Si", "Si", "Si", "Si", "Si", "Si", "Si", "Si", "Si", "Si", "W", "W", "W", "W", "W", "Si", "Si", "Si", "Si", "Si"], "cartesian_positions_angstrom": [[0.653, 2.309, -15.648], [-4.347, 8.249, -15.632], [2.233, 8.253, -15.616], [-2.679, 6.286, -15.618], [-1.022, 8.269, -15.582], [-2.686, 2.354, -15.583], [7.263, 6.297, -15.592], [-6.017, 6.261, -15.589], [0.617, 6.276, -15.599], [5.594, 4.319, -15.63], [3.955, 6.307, -15.581], [0.607, 10.23, -15.604], [2.293, 4.316, -15.626], [-1.02, 4.3, -15.605], [-4.341, 4.324, -15.584], [0.687, 0.71, -13.666], [2.333, 2.702, -13.656], [5.59, 6.696, -13.652], [2.254, 6.67, -13.681], [-1.065, 6.657, -13.641], [3.795, 8.575, -13.62], [-2.715, 8.657, -13.617], [-2.654, 4.739, -13.592], [-1.126, 10.668, -13.586], [-0.86, 2.625, -13.591], [3.945, 4.682, -13.579], [0.595, 4.638, -13.576], [-4.335, 6.671, -13.578], [-5.958, 4.648, -13.531], [0.562, 8.621, -13.472], [-2.676, 2.886, -11.996], [0.517, 10.558, -11.789], [-6.238, 7.428, -11.613], [-2.505, 7.466, -11.606], [0.121, 5.988, -11.411], [4.548, 5.913, -11.363], [-4.411, 5.668, -11.219], [2.328, 7.024, -11.159], [-0.017, 4.59, -9.394], [0.013, 10.423, -9.394], [4.254, 4.54, -9.339], [2.106, 3.073, -9.436], [-2.111, 3.064, -9.332], [-2.05, 8.848, -9.308], [-4.238, 4.556, -9.118], [2.05, 8.819, -9.295], [0.027, 11.844, -7.294], [4.162, 5.893, -7.259], [0.019, 5.878, -7.254], [6.235, 7.264, -7.341], [-4.191, 6.015, -7.16], [-6.252, 7.358, -7.344], [-2.048, 7.245, -7.262], [2.085, 7.231, -7.231], [-4.154, 4.557, -5.193], [2.077, 8.88, -5.193], [0.0, 10.478, -5.193], [-2.077, 8.88, -5.193], [0.0, 4.557, -5.193], [-2.077, 2.96, -5.193], [4.154, 4.557, -5.193], [2.077, 2.96, -5.193], [-4.154, 5.92, -3.116], [2.077, 7.283, -3.116], [-8.308, 5.92, -3.116], [-2.077, 7.283, -3.116], [0.0, 5.92, -3.116], [6.231, 7.283, -3.116], [4.154, 5.92, -3.116], [-6.231, 7.283, -3.116], [-4.154, 4.557, -1.038], [2.077, 8.88, -1.038], [0.0, 10.478, -1.038], [-2.077, 8.88, -1.038], [0.0, 4.557, -1.038], [-2.077, 2.96, -1.038], [4.154, 4.557, -1.038], [2.077, 2.96, -1.038], [-4.154, 5.92, 1.038], [2.077, 7.283, 1.038], [-8.308, 5.92, 1.038], [-2.077, 7.283, 1.038], [0.0, 5.92, 1.038], [6.231, 7.283, 1.038], [4.154, 5.92, 1.038], [-6.231, 7.283, 1.038], [-4.154, 4.557, 3.116], [2.077, 8.88, 3.116], [0.0, 10.478, 3.116], [-2.077, 8.88, 3.116], [0.0, 4.557, 3.116], [-2.077, 2.96, 3.116], [4.154, 4.557, 3.116], [2.077, 2.96, 3.116], [-4.154, 5.92, 5.193], [2.077, 7.283, 5.193], [-8.308, 5.92, 5.193], [-2.077, 7.283, 5.193], [0.0, 5.92, 5.193], [6.231, 7.283, 5.193], [4.154, 5.92, 5.193], [-6.231, 7.283, 5.193], [0.025, 10.436, 7.191], [-4.183, 4.518, 7.193], [-0.012, 4.516, 7.209], [4.161, 4.515, 7.21], [2.073, 2.944, 7.316], [-2.064, 8.845, 7.334], [-2.098, 2.925, 7.334], [2.075, 8.777, 7.393], [0.017, 11.863, 9.163], [-4.171, 5.944, 9.166], [-0.026, 5.823, 9.265], [4.176, 5.817, 9.27], [6.213, 7.239, 9.445], [-2.061, 7.244, 9.448], [-6.232, 7.335, 9.482], [2.076, 7.173, 9.535], [0.088, 10.302, 11.027], [-4.24, 4.38, 11.027], [-0.163, 4.285, 11.22], [4.306, 4.277, 11.225], [-2.282, 2.701, 11.786], [-1.872, 8.629, 11.792], [2.078, 8.672, 11.841], [2.058, 2.578, 11.988], [-4.522, 5.946, 12.792], [-7.937, 5.945, 12.793], [5.281, 5.881, 12.795], [-1.134, 5.885, 12.795], [2.077, 5.715, 13.033], [-4.564, 3.889, 14.542], [0.408, 9.809, 14.542], [-1.252, 3.887, 14.559], [-2.902, 9.807, 14.56], [5.407, 7.86, 14.652], [-1.257, 7.86, 14.654], [-6.231, 5.901, 14.652], [0.435, 1.935, 14.677], [-4.592, 7.855, 14.677], [2.076, 3.891, 14.664], [-2.893, 5.933, 14.666], [7.047, 5.935, 14.667], [2.075, 7.891, 14.696], [0.407, 6.004, 14.764], [3.745, 6.004, 14.766], [-1.238, 2.335, 16.593], [-2.904, 4.304, 16.646], [-1.257, 10.224, 16.645], [-2.921, 8.255, 16.593], [0.405, 8.269, 16.6], [3.744, 8.269, 16.6], [0.415, 4.315, 16.654], [3.733, 4.315, 16.655], [2.074, 10.23, 16.662], [2.074, 2.311, 16.622], [-7.897, 6.276, 16.625], [-4.57, 6.276, 16.624], [-1.267, 6.298, 16.662], [5.417, 6.3, 16.662], [2.075, 6.312, 16.682], [2.075, 4.691, 18.65], [5.396, 4.692, 18.646], [-1.246, 4.691, 18.646], [0.411, 10.615, 18.642], [-4.571, 4.693, 18.642], [-6.236, 6.666, 18.673], [-2.912, 6.664, 18.667], [7.058, 6.666, 18.667], [0.408, 6.669, 18.675], [3.738, 6.67, 18.675], [2.074, 8.644, 18.667], [-2.907, 2.721, 18.665], [-1.252, 8.641, 18.662], [0.413, 2.717, 18.667], [-4.572, 8.637, 18.666], [2.075, 7.048, 20.672], [5.4, 7.048, 20.676], [-1.251, 7.044, 20.67], [0.414, 1.124, 20.672], [-4.574, 7.043, 20.668], [2.074, 3.097, 20.686], [-2.913, 9.015, 20.681], [-1.248, 3.096, 20.686], [0.408, 9.019, 20.681], [3.735, 9.018, 20.683], [-6.236, 5.066, 20.688], [-2.911, 5.064, 20.687], [-1.25, 10.989, 20.689], [0.416, 5.066, 20.688], [3.736, 5.068, 20.688], [2.07, 9.399, 22.693], [-2.914, 3.465, 22.697], [-1.247, 9.4, 22.692], [0.416, 3.466, 22.694], [3.74, 3.47, 22.691], [2.072, 5.446, 22.699], [5.39, 5.446, 22.69], [-1.246, 5.441, 22.699], [0.41, 11.377, 22.696], [-4.574, 5.449, 22.69], [-6.232, 7.414, 22.717], [-2.91, 7.418, 22.708], [-1.25, 1.498, 22.724], [0.411, 7.422, 22.701], [3.735, 7.418, 22.715]]}, "structure_relaxed_in_r2scan": {"lattice_angstrom": [[8.308, 5.92, 0.0], [-8.308, 5.92, 0.0], [4.76, -2.443, 40.352]], "species": ["Si", "Si", "Si", "Si", "Si", "Si", "Si", "Si", "Si", "W", "Si", "W", "W", "W", "W", "W", "Si", "W", "W", "W", "Si", "Si", "Si", "Si", "Si", "Si", "Si", "W", "Si", "Si", "As", "Ga", "As", "As", "Ga", "Ga", "Ga", "As", "As", "As", "As", "In", "In", "In", "As", "In", "Ga", "Ga", "Ga", "As", "Ga", "As", "As", "As", "As", "In", "As", "In", "As", "In", "As", "In", "Ga", "As", "Ga", "As", "Ga", "As", "Ga", "As", "As", "In", "As", "In", "As", "In", "As", "In", "Ga", "As", "Ga", "As", "Ga", "As", "Ga", "As", "As", "In", "As", "In", "As", "In", "As", "In", "Ga", "As", "Ga", "As", "Ga", "As", "Ga", "As", "As", "As", "As", "As", "In", "In", "In", "In", "Ga", "Ga", "Ga", "Ga", "As", "As", "As", "As", "As", "As", "As", "As", "In", "In", "In", "In", "Ga", "Ga", "Ga", "Ga", "As", "Si", "Si", "Si", "Si", "W", "W", "Si", "W", "W", "Si", "Si", "Si", "W", "Si", "Si", "Si", "W", "W", "Si", "Si", "Si", "W", "W", "W", "Si", "Si", "Si", "Si", "Si", "Si", "Si", "Si", "Si", "Si", "Si", "W", "W", "W", "W", "W", "Si", "Si", "Si", "Si", "Si", "Si", "Si", "Si", "Si", "Si", "W", "W", "W", "W", "W", "Si", "Si", "Si", "Si", "Si", "Si", "Si", "Si", "Si", "Si", "W", "W", "W", "W", "W", "Si", "Si", "Si", "Si", "Si"], "cartesian_positions_angstrom": [[0.658, 2.319, -15.64], [-4.353, 8.255, -15.62], [2.262, 8.254, -15.622], [-2.665, 6.308, -15.614], [-1.002, 8.278, -15.581], [-2.686, 2.356, -15.588], [7.27, 6.312, -15.595], [-6.016, 6.286, -15.586], [0.636, 6.309, -15.588], [5.6, 4.314, -15.611], [3.964, 6.319, -15.575], [0.63, 10.224, -15.599], [2.292, 4.317, -15.621], [-1.01, 4.307, -15.618], [-4.324, 4.331, -15.586], [0.701, 0.707, -13.694], [2.366, 2.732, -13.595], [5.6, 6.693, -13.662], [2.276, 6.659, -13.662], [-1.051, 6.658, -13.661], [3.817, 8.584, -13.612], [-2.725, 8.655, -13.618], [-2.656, 4.739, -13.613], [-1.08, 10.699, -13.601], [-0.868, 2.628, -13.621], [3.954, 4.667, -13.587], [0.58, 4.632, -13.589], [-4.339, 6.668, -13.561], [-5.963, 4.631, -13.542], [0.585, 8.615, -13.471], [-2.66, 2.863, -11.993], [0.516, 10.509, -11.799], [-6.284, 7.398, -11.599], [-2.472, 7.513, -11.617], [0.142, 5.943, -11.44], [4.488, 5.898, -11.403], [-4.392, 5.597, -11.274], [2.311, 7.104, -11.162], [-0.014, 4.587, -9.363], [-0.0, 10.456, -9.386], [4.229, 4.55, -9.328], [2.103, 3.056, -9.438], [-2.116, 3.074, -9.315], [-2.058, 8.861, -9.306], [-4.248, 4.565, -9.114], [2.021, 8.835, -9.244], [0.019, 11.846, -7.281], [4.162, 5.89, -7.261], [0.013, 5.884, -7.248], [6.225, 7.272, -7.338], [-4.197, 6.019, -7.159], [-6.257, 7.355, -7.338], [-2.059, 7.247, -7.27], [2.084, 7.227, -7.219], [-4.154, 4.557, -5.193], [2.077, 8.88, -5.193], [0.0, 10.478, -5.193], [-2.077, 8.88, -5.193], [0.0, 4.557, -5.193], [-2.077, 2.96, -5.193], [4.154, 4.557, -5.193], [2.077, 2.96, -5.193], [-4.154, 5.92, -3.116], [2.077, 7.283, -3.116], [-8.308, 5.92, -3.116], [-2.077, 7.283, -3.116], [0.0, 5.92, -3.116], [6.231, 7.283, -3.116], [4.154, 5.92, -3.116], [-6.231, 7.283, -3.116], [-4.154, 4.557, -1.038], [2.077, 8.88, -1.038], [0.0, 10.478, -1.038], [-2.077, 8.88, -1.038], [0.0, 4.557, -1.038], [-2.077, 2.96, -1.038], [4.154, 4.557, -1.038], [2.077, 2.96, -1.038], [-4.154, 5.92, 1.038], [2.077, 7.283, 1.038], [-8.308, 5.92, 1.038], [-2.077, 7.283, 1.038], [0.0, 5.92, 1.038], [6.231, 7.283, 1.038], [4.154, 5.92, 1.038], [-6.231, 7.283, 1.038], [-4.154, 4.557, 3.116], [2.077, 8.88, 3.116], [0.0, 10.478, 3.116], [-2.077, 8.88, 3.116], [0.0, 4.557, 3.116], [-2.077, 2.96, 3.116], [4.154, 4.557, 3.116], [2.077, 2.96, 3.116], [-4.154, 5.92, 5.193], [2.077, 7.283, 5.193], [-8.308, 5.92, 5.193], [-2.077, 7.283, 5.193], [0.0, 5.92, 5.193], [6.231, 7.283, 5.193], [4.154, 5.92, 5.193], [-6.231, 7.283, 5.193], [0.028, 10.432, 7.189], [-4.186, 4.513, 7.19], [-0.009, 4.504, 7.193], [4.16, 4.504, 7.194], [2.076, 2.939, 7.317], [-2.059, 8.844, 7.339], [-2.1, 2.924, 7.339], [2.076, 8.77, 7.406], [0.008, 11.879, 9.163], [-4.165, 5.959, 9.165], [-0.015, 5.81, 9.264], [4.164, 5.806, 9.268], [6.188, 7.237, 9.427], [-2.038, 7.239, 9.428], [-6.234, 7.336, 9.466], [2.076, 7.174, 9.54], [0.077, 10.331, 11.03], [-4.236, 4.41, 11.034], [-0.222, 4.265, 11.212], [4.366, 4.259, 11.217], [-2.337, 2.669, 11.797], [-1.82, 8.592, 11.798], [2.074, 8.732, 11.854], [2.063, 2.648, 11.962], [-4.542, 5.945, 12.814], [-7.926, 5.94, 12.814], [5.293, 5.852, 12.82], [-1.149, 5.852, 12.82], [2.074, 5.771, 13.009], [-4.561, 3.901, 14.522], [0.396, 9.819, 14.517], [-1.276, 3.898, 14.55], [-2.881, 9.819, 14.551], [5.408, 7.887, 14.662], [-1.262, 7.886, 14.661], [-6.234, 5.927, 14.635], [0.447, 1.965, 14.691], [-4.607, 7.886, 14.691], [2.073, 3.93, 14.682], [-2.901, 5.956, 14.649], [7.048, 5.957, 14.648], [2.073, 7.91, 14.695], [0.408, 6.027, 14.745], [3.737, 6.028, 14.747], [-1.241, 2.329, 16.582], [-2.896, 4.321, 16.635], [-1.264, 10.242, 16.633], [-2.921, 8.248, 16.582], [0.407, 8.27, 16.593], [3.74, 8.27, 16.595], [0.421, 4.334, 16.642], [3.727, 4.335, 16.642], [2.074, 10.247, 16.642], [2.074, 2.314, 16.626], [-7.898, 6.293, 16.613], [-4.573, 6.292, 16.613], [-1.265, 6.313, 16.644], [5.413, 6.314, 16.644], [2.072, 6.325, 16.675], [2.074, 4.691, 18.65], [5.401, 4.691, 18.642], [-1.253, 4.689, 18.643], [0.411, 10.612, 18.637], [-4.576, 4.691, 18.638], [-6.236, 6.664, 18.679], [-2.915, 6.663, 18.673], [7.06, 6.667, 18.673], [0.408, 6.664, 18.682], [3.739, 6.666, 18.682], [2.071, 8.64, 18.668], [-2.907, 2.719, 18.665], [-1.255, 8.637, 18.662], [0.409, 2.715, 18.666], [-4.569, 8.634, 18.664], [2.073, 7.043, 20.678], [5.397, 7.043, 20.675], [-1.249, 7.04, 20.673], [0.41, 1.12, 20.674], [-4.573, 7.039, 20.672], [2.076, 3.096, 20.688], [-2.912, 9.012, 20.683], [-1.249, 3.095, 20.692], [0.41, 9.013, 20.684], [3.735, 9.013, 20.687], [-6.241, 5.066, 20.697], [-2.914, 5.066, 20.697], [-1.249, 10.989, 20.697], [0.416, 5.067, 20.698], [3.738, 5.068, 20.696], [2.067, 9.396, 22.705], [-2.915, 3.465, 22.706], [-1.248, 9.395, 22.701], [0.41, 3.464, 22.703], [3.744, 3.474, 22.7], [2.07, 5.444, 22.709], [5.393, 5.445, 22.694], [-1.242, 5.441, 22.707], [0.41, 11.37, 22.705], [-4.577, 5.443, 22.696], [-6.237, 7.417, 22.728], [-2.91, 7.418, 22.721], [-1.252, 1.5, 22.738], [0.411, 7.426, 22.723], [3.736, 7.416, 22.73]]}}], "notes_on_the_results": {"notes": ["at electron barriers under 0.17 eV the Fermi level is inside r²SCAN's own conduction band, whose electrons may hold the barrier up", "the search could add or remove atoms at the chemical potentials given, as if from a reservoir, and the interface energy includes what that gained; had the two crystals been their only source, with pure elements left over or the alloy's proportions shifted, the same cells would give 1.96 J/m², or less if those elements reacted in turn", "the calculated gap is 0.2 to 0.4 eV narrower than the measured one"]}, "run_times": ["structure search with the learned potential PET-MAD, 6 runs (185 to 223 atoms): 594 to 1,021 s each on 16 vCPUs (AMD EPYC, Intel Xeon).", "r²SCAN relaxation in our DFT code, 3 runs (209 to 223 atoms): 240 to 549 s each on 60 vCPUs (AMD EPYC).", "r²SCAN single point in our DFT code (209 atoms): 283 s on 60 vCPUs (AMD EPYC).", "r²SCAN single point in our DFT code, 3 runs (206 to 223 atoms): 160 to 415 s each on 60 vCPUs (AMD EPYC).", "r²SCAN relaxation in our DFT code (206 atoms): 291 s on 16 vCPUs (AMD EPYC)."]}